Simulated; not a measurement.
{"property": "migration barrier of a dopant or an impurity", "host": "Pt", "host_structure": "fcc", "guest": "Sn", "defect": "Sn on a site of Pt, paired with a vacancy of Pt", "definition": "The highest point of the lowest path that was found on which the guest can travel without end in at least one direction, counted from the defect's lowest form (a form is a relaxed local minimum). As for diffusion in equilibrium, the path needn't pass through that form, though a guest that starts there has to get out of it first. Only paths on which the vacancy stays within 4.0 Å of the guest's site count, so the path has any way that the vacancy needs round the guest as well as their exchange. It leaves out the energy to form the vacancy.", "method": "Plane-wave PAW DFT in our DFT code, on the host's r²SCAN lattice, with the supercell fixed and all atoms free. Forms were relaxed from many starts and joined by climbing-image elastic bands, in r²SCAN at 420 eV, in 108 sites with 2×2×2 k-points. In all it took 7 relaxations and 9 bands in r²SCAN. r²SCAN's barrier is from single points on the deciding structures, at 520 eV with 4×4×4 k-points. It has no spin polarisation. There is no zero-point, thermal, spin–orbit or added dispersion term.", "known_errors": "r²SCAN missed 10 measured activation energies of solutes in Cu and Al by 0.23 eV on average (at worst 0.56 too low). No other host was checked. The search can miss a lower form or path. A second one, with other random starts and twice the effort, moved 3 of 97 barriers by over 0.1 eV. VASP, on the same structures, came within 0.02 eV of 18 r²SCAN barriers of closed-shell defects in hosts with a gap, on average, and 0.11 at worst.", "migration_barrier_eV": {"r2SCAN": 1.26}, "r2SCAN_barrier_is_for_travel": "in all three dimensions", "highest_hop_in_which_the_guest_moves": {"top_over_the_lowest_form_eV": {"r2SCAN": 0.73}, "top_over_its_own_lower_end_in_r2SCAN_as_relaxed_eV": 0.77}, "diffusion_by_thermal_vacancies": {"about": "The activation energy is the formation energy, less the binding (positive if they attract), plus the migration barrier, all in r²SCAN.", "r2SCAN_vacancy_formation_eV": 0.58, "r2SCAN_binding_of_the_lowest_pair_eV": 0.17, "r2SCAN_activation_energy_eV": 1.67}, "directions": {"about": "These are r²SCAN's as relaxed, and those by extent count from form A. Directions and planes are in the conventional cell, and stand for their equivalents, which together may span more dimensions than one path does. All but the lowest had a lighter search, and so are upper bounds.", "r2SCAN_barriers_by_extent_of_travel_eV": {"in all three dimensions": 1.47}}, "path": {"about": "Structures and energies here are r²SCAN's as relaxed, before the final single points, and energies count from form A. A letter stands for all of a form's copies by symmetry, and a hop may be taken either way. Up to five of the lowest forms are listed, with those on the path. Other atoms than those named may lie well off their sites.", "forms": {"A": {"r2SCAN_energy_eV": 0.0, "is": "Sn on a site of Pt, with a site of Pt empty 2.8 Å from its own. Nearest to the guest are 11 Pt at 2.71 to 2.87 Å."}, "B": {"r2SCAN_energy_eV": 0.23, "is": "Sn on a site of Pt, with a site of Pt empty 3.9 Å from its own. Nearest to the guest are 12 Pt at 2.78 to 2.80 Å."}}, "hops": [{"hop": 1, "between": ["A", "B"], "largest_moves": "Pt by 2.7 Å", "r2SCAN_energies_along_it_eV": [0.0, 0.33, 1.14, 1.47, 1.22, 0.52, 0.23], "is_the_highest": true}, {"hop": 2, "between": ["A", "A"], "largest_moves": "Sn by 2.5 Å", "r2SCAN_energies_along_it_eV": [0.0, 0.2, 0.62, 0.77, 0.59, 0.19, 0.0]}], "a_sequence_of_hops_that_repeats": [1, 1, 2], "at_the_highest_saddle": "Nearest to the guest are 12 Pt at 2.70 to 2.91 Å."}, "r2SCAN_as_relaxed_by_sites_in_the_supercell_eV": {"108": 1.47}, "structures": {"about": "The cells are the host's r²SCAN ones. The atoms are those within 4.5 Å of the guest, in Å from it, as r²SCAN relaxed them. The saddle needn't lie beside the lowest form.", "space_group": "Fm-3m (225)", "conventional_cell_ang": [[3.94, 0.0, 0.0], [0.0, 3.94, 0.0], [0.0, 0.0, 3.94]], "supercell_ang": [[0.0, 0.0, 11.82], [11.82, 0.0, 0.0], [0.0, 11.82, 0.0]], "lowest_form": ["Sn 0.00 0.00 0.00", "Pt 1.88 -0.05 -1.94", "Pt -0.05 1.88 1.94", "Pt 1.88 -0.05 1.95", "Pt -0.05 1.88 -1.95", "Pt -2.06 1.89 0.00", "Pt 1.89 -2.06 0.00", "Pt -2.05 -0.07 -1.97", "Pt -0.07 -2.05 1.97", "Pt -2.05 -0.07 1.97", "Pt -0.07 -2.05 -1.97", "Pt -2.03 -2.03 0.00", "Pt 3.81 -0.05 0.00", "Pt -0.05 3.81 0.00", "Pt -0.08 -0.08 3.94", "Pt -0.08 -0.08 -3.94", "Pt -0.08 -4.04 0.00", "Pt -4.04 -0.08 0.00"], "highest_saddle": ["Sn 0.00 0.00 0.00", "Pt -0.09 1.83 -1.98", "Pt -0.09 1.83 1.98", "Pt 1.92 -1.93 0.00", "Pt -2.09 1.84 0.00", "Pt 1.82 -0.14 -2.16", "Pt 1.82 -0.14 2.16", "Pt -0.11 -2.07 1.96", "Pt -0.11 -2.07 -1.96", "Pt -2.09 -0.11 -1.97", "Pt -2.09 -0.11 1.97", "Pt -2.07 -2.04 0.00", "Pt 2.77 0.89 0.00", "Pt -0.06 3.75 0.00", "Pt -0.18 -0.12 -4.00", "Pt -0.18 -0.12 4.00", "Pt -0.09 -4.05 0.00", "Pt -4.11 -0.10 0.00"]}, "warnings_in_any_run_including_those_set_aside": {"cutoff_below_recommended": "The cutoff of 420 eV is below the recommended 500 eV."}, "run_times": ["a stretch of the search, which is many r²SCAN relaxations and elastic bands, in our DFT code, 2 runs (107 atoms): 2,026 to 6,137 s each on 16 vCPUs (AMD EPYC).", "r²SCAN single point, at the higher cutoff and on the finer mesh, in our DFT code, 5 runs (107 atoms): 585 to 653 s each on 16 vCPUs (AMD EPYC).", "r²SCAN relaxation and single point of a cell without the pair, in our DFT code, 3 runs (107 to 108 atoms): 673 to 891 s each on 16 vCPUs (AMD EPYC)."]}